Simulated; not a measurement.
{"formula": "SnS2", "space_group": "P6_3mc", "property": "phonon spectrum", "method": {"name": "harmonic phonons by finite displacements in r²SCAN+rVV10", "program": "The DFT code for the forces and phonopy 4.13 for the interpolation, with our own scripts for the force constants and sums", "known_error": "In our tests of r²SCAN on insulators without moments, the highest optical frequency at Γ, without any longitudinal shift, was typically 1.3% from the measured one (91 crystals) and the entropy at 298 K 1.2% (62), with nine in ten within about 6 and 4%, but one soft polar mode was 30% too low."}, "notes": ["The force constants are from frozen waves at 8 distinct wavevectors, on a superlattice that is at least 12 Å across.", "The LO–TO splitting is from Born charges and ε∞ found by perturbation theory with r²SCAN.", "The sums over the modes are given whether or not the crystal survives to each temperature, and leave out anharmonicity and thermal expansion.", "An instability between the calculated wavevectors could be missed, as could a weak one to a uniform strain.", "The Debye temperature is that of a Debye spectrum with the same mean frequency, and can lie far from the usual one, which rests on the sound waves.", "The dispersion's lines are in the reciprocal axes of the conventional cell, and run from Γ up to the wave that doubles the primitive cell. A point with * is interpolated, which is least sure for the lowest branches, and can make a real mode imaginary. At ζ = 0 the longitudinal modes have their shift for that direction.", "The values leave out spin–orbit coupling.", "The remaining notes are on the crystal's structure and ground state.", "The gap in r²SCAN+rVV10 is typically 20 to 30% too narrow, by our tests."], "caution": "Some of these results are doubtful; see the notes after them.", "structure": {"cell": {"a": 3.661, "c": 11.943}, "sites": [["Sn", "2b", "1/3", "2/3", 0], ["S", "2a", 0, 0, 0.1227], ["S", "2b", "1/3", "2/3", 0.3774]], "relaxed_in": "r²SCAN+rVV10", "starting_structure": "a calculated one from the Materials Project"}, "values": {"has_imaginary_modes": false, "highest_frequency_cm-1": 362, "optical_frequencies_at_gamma_cm-1": [27, 27, 46, 199, 199, 206, 206, 209, 209, 215, 215, 313, 317, 344, 362], "frequencies_at_zone_boundary_cm-1": {"A": [19, 19, 19, 19, 32, 32, 202, 202, 202, 202, 213, 213, 213, 213, 315, 315, 360, 360], "M": [74, 76, 98, 99, 172, 176, 186, 199, 246, 251, 256, 261, 285, 291, 308, 309, 315, 316], "L": [75, 75, 98, 98, 174, 174, 192, 192, 249, 249, 259, 259, 287, 287, 309, 309, 316, 316]}, "dispersion_cm-1": {"(ζ, 0, 0)": {"ζ = 0": [0, 0, 0, 27, 27, 46, 199, 199, 206, 206, 209, 215, 215, 313, 313, 317, 344, 362], "ζ = 1/8*": [15, 43, 46, 52, 68, 72, 201, 206, 217, 221, 222, 224, 252, 308, 310, 319, 331, 346], "ζ = 1/4*": [46, 53, 78, 81, 124, 126, 200, 206, 234, 240, 249, 254, 280, 297, 305, 310, 315, 327], "ζ = 3/8*": [66, 73, 93, 95, 159, 164, 192, 202, 244, 248, 258, 264, 280, 287, 304, 307, 317, 322], "ζ = 1/2": [74, 76, 98, 99, 172, 176, 186, 199, 246, 251, 256, 261, 285, 291, 308, 309, 315, 316]}, "(ζ, ζ, 0)": {"ζ = 0": [0, 0, 0, 27, 27, 46, 199, 199, 206, 206, 209, 215, 215, 313, 313, 317, 344, 362], "ζ = 1/6": [54, 56, 95, 95, 132, 135, 212, 217, 229, 232, 254, 258, 291, 298, 305, 308, 313, 315], "ζ = 1/4*": [67, 73, 123, 126, 155, 159, 223, 226, 245, 249, 254, 260, 290, 290, 306, 307, 308, 311], "ζ = 1/3": [75, 75, 147, 148, 148, 148, 244, 247, 247, 251, 251, 259, 284, 284, 305, 308, 308, 311], "ζ = 1/2": [74, 76, 98, 99, 172, 176, 186, 199, 246, 251, 256, 261, 285, 291, 308, 309, 315, 316]}, "(0, 0, ζ)": {"ζ = 0": [0, 0, 0, 27, 27, 46, 199, 199, 206, 206, 209, 209, 215, 215, 313, 317, 359, 362], "ζ = 1/8*": [5, 5, 9, 26, 26, 45, 200, 200, 205, 205, 210, 210, 215, 215, 313, 317, 359, 362], "ζ = 1/4*": [10, 10, 17, 25, 25, 42, 200, 200, 204, 204, 211, 211, 214, 214, 313, 316, 359, 361], "ζ = 3/8*": [15, 15, 22, 22, 25, 38, 201, 201, 203, 203, 212, 212, 214, 214, 314, 316, 360, 361], "ζ = 1/2": [19, 19, 19, 19, 32, 32, 202, 202, 202, 202, 213, 213, 213, 213, 315, 315, 360, 360]}}, "density_of_states": {"bin_width_cm-1": 20, "percent_of_modes": [0, 1, 4, 9, 4, 4, 3, 4, 3, 2, 9, 6, 12, 6, 9, 19, 2, 1, 0]}, "mean_frequency_cm-1": 213, "mean_frequency_by_element_cm-1": {"Sn": 138, "S": 250}, "debye_temperature_of_the_mean_frequency_K": 408, "widest_gap_cm-1": 10, "branch_groups": [{"branches": 6, "range_cm-1": [0, 176], "kinetic_energy_percent": {"Sn": 79, "S": 21}}, {"branches": 12, "range_cm-1": [186, 362], "kinetic_energy_percent": {"S": 89, "Sn": 11}}], "zero_point_energy_meV_per_atom": 39.5, "vibrational_free_energy_meV_per_atom": {"50 K": 39, "100 K": 36, "200 K": 21, "298 K": -5, "600 K": -124, "1000 K": -341}, "vibrational_entropy_J_per_K_mol_atoms": {"50 K": 3.0, "100 K": 8.9, "200 K": 20.4, "298 K": 29.0, "600 K": 45.5, "1000 K": 58.1}, "isochoric_heat_capacity_J_per_K_mol_atoms": {"50 K": 5.1, "100 K": 12.5, "200 K": 20.2, "298 K": 22.6, "600 K": 24.3, "1000 K": 24.7}, "isochoric_specific_heat_at_298_K_J_per_g_K": 0.37, "mean_on_site_force_constant_N_per_m": {"Sn": 181, "S": 126}, "rms_displacement_along_one_axis_at_298_K_Å": {"Sn": 0.108, "S": 0.108}, "rms_displacement_along_one_axis_at_0_K_Å": {"Sn": 0.039, "S": 0.051}, "rms_displacement_by_axis_at_298_K_Å": {"Sn": {"c": 0.151, "perpendicular to c": 0.078}, "S": {"c": 0.135, "perpendicular to c": 0.093}}}, "measured": ["Measured on SnS2 (P-3m1): heat capacity 70.12 J/(mol K) (298 K).", "Measured on SnS2 (P-3m1): heat capacity 70 J/(mol K) (298 K).", "Measured on SnS2 (P-3m1): heat capacity 70.1 J/(mol K) (298.15 K).", "Measured on SnS2 (P-3m1): highest zone-centre phonon 339 cm⁻¹ (single crystal, room-temperature far-infrared reflectivity).", "Measured on SnS2 (hexagonal, P-3m1): standard entropy 87.4 J/(mol K) (298 K).", "Measured on SnS2 (P-3m1): standard entropy 87 J/(mol K), or 29 J/(K·mol of atoms) (298 K).", "Measured on SnS2 (P-3m1): standard entropy 87.5 J/(mol K) (298 K)."], "ground_state": {"method": "r²SCAN+rVV10", "program": "dft", "energy_above_hull_meV_per_atom": 0, "magnetic_order": "none"}, "notes_on_the_results": {"notes": ["The optical frequencies at Γ are without the shift of the longitudinal modes, which takes none above the highest.", "The zone's boundary is listed only where a wave doubles the cell. The softest mode there has 66% of its kinetic energy on Sn and 34% on S, and moves the atoms mostly perpendicular to c.", "The displacements are rough, since they rest on long waves that slide layers, chains or molecules past one another."]}, "run_times": {"this_property": ["r²SCAN+rVV10 single point (6 atoms, 432 k-points): 12 s on 4 vCPUs (AMD EPYC).", "r²SCAN+rVV10 single point, 37 runs: from 6 s (6 atoms, 432 k-points) to 70 s (36 atoms, 72 k-points) on 16 vCPUs (AMD EPYC), summing to 17 min.", "r²SCAN DFPT permittivity and Born charges with their ground state (6 atoms, 192 k-points, further k-points of its own for the field's response): 1.7 min on 4 vCPUs (Intel Xeon).", "phonopy, phonon spectrum and thermal properties from given force constants (6 atoms): 2 s on 4 vCPUs (Intel Xeon).", "phonopy, phonon density of states from given force constants (6 atoms): 2 s on 4 vCPUs (Intel Xeon).", "phonopy, phonon dispersion from given force constants (6 atoms): 2 s on 4 vCPUs (Intel Xeon).", "Together these used 4.8 vCPU-hours."]}}